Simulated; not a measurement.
{"formula": "FeNi12Zn3", "space_group": "P4/mmm", "property": "magnetic ground state among collinear orders", "method": {"name": "r²SCAN", "program": "dft", "known_error": "On metals of V to Ni other than oxides and halides in our tests, it told rightly whether a magnet has a net moment or is an antiferromagnet in 82 of 96, made strong magnets' net moments 14% too large on average, and gave moments to 13 of 22 that have no magnetic order. Its competing phases and elements may have used any of our builds. Put on one zero, their energies agreed within 0.13 meV per atom in nine of ten, but about one magnetic run in fifty ended in another state."}, "notes": ["The moments are spins alone, and a site's is that within a sphere whose radius is about 0.4 of its atom's shortest bond.", "A label such as Ni1 counts that element's sites, in the structure's order.", "Moments that are too large can reverse the polarisation's sign, as they do in iron.", "r²SCAN puts the magnetic metals Cr, Fe and Co too low in energy beside many of their compounds, so one that has been made can seem unstable, most of all where that element is among its competing phases.", "In our tests r²SCAN made most magnetic metals' net moments too large, a few by over half. A weak moment can be several times too large, and even a large one may not be real."], "caution": "Some of these results are doubtful; see the notes after them.", "values": {"magnetic_order": "ferromagnetic", "kind_of_order_is_decided_in_this_method": false, "net_moment_μB_per_formula_unit": 9.35, "magnetisation_T": 0.62, "site_moments_μB": {"Fe": 3.14, "Ni1": 0.74, "Ni2": 0.52, "Ni3": 0.55, "Ni4": 0.69, "Ni5": 0.5, "Zn2": -0.03}, "spin_polarisation_at_fermi_level_percent": -49, "list_of_orders": [{"order": "parallel spins", "energy_meV_per_magnetic_atom": 0}, {"order": "spins opposed in none of the Fe–Fe pairs at 3.53 Å, none at 4.99 Å and half at 14.08 Å", "energy_meV_per_magnetic_atom": 3.6}, {"order": "spins opposed in none of the Fe–Fe pairs at 3.53 Å, none at 4.99 Å and all at 14.08 Å", "energy_meV_per_magnetic_atom": 8.8}, {"order": "parallel spins on Fe with Ni2 and Ni5 opposed", "energy_meV_per_magnetic_atom": 16.6}, {"order": "spins opposed in all of the Fe–Fe pairs at 3.53 Å, none at 4.99 Å and all at 14.08 Å", "energy_meV_per_magnetic_atom": 37}]}, "structure": {"cell": {"a": 3.53, "c": 14.08}, "sites": [["Fe", "1a", 0, 0, 0], ["Ni", "1c", 0.5, 0.5, 0], ["Ni", "1d", 0.5, 0.5, 0.5], ["Ni", "2h", 0.5, 0.5, 0.2489], ["Ni", "4i", 0, 0.5, 0.1224], ["Ni", "4i", 0, 0.5, 0.3745], ["Zn", "1b", 0, 0, 0.5], ["Zn", "2g", 0, 0, 0.2495]], "relaxed_in": "r²SCAN", "starting_structure": "a calculated one from the Alexandria database"}, "ground_state": {"method": "r²SCAN", "program": "dft", "energy_above_hull_meV_per_atom": 14}, "notes_on_the_results": {"notes": ["By their coarse meshes of k-points, the list's energies can be several meV off.", "The polarisation is averaged over about 0.1 eV, and is negative since it favours the minority spin.", "The magnetic order is undecided, since the lowest states are too close to rank with confidence. One of them has a net moment of 0.7 μB per formula unit, and the values are for another.", "This is the lowest state found from ten collinear starts. The list's distances and energies, per Fe or Ni atom, are from rougher runs with fewer k-points, on the structure relaxed from parallel spins. With the two compared states relaxed and with the full k-points, the best other state of short period (spins opposed in none of the pairs at 3.53 Å, none at 4.99 Å and all at 14.08 Å) lies 7.2 meV per Fe or Ni atom higher. An order that turns over less often, as with two layers up and two down, or unevenly, as with one spin in four, lies closer to parallel spins, at +3.9 meV per Fe or Ni atom with the full k-points, but isn't counted as the best other state. The list leaves out further states, from +32 up."]}}